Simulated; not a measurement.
{"formula": "YPtCrO6", "space_group": "P-31c", "property": "orbital make-up of the electronic states", "method": {"name": "r²SCAN, with Löwdin's projections of the states", "program": "our DFT code", "known_error": "In our tests on 61 crystals, our DFT code and VASP agreed within 0.05 eV on a centre and 1 point on a share nine times in ten, but another choice of orbitals often changes a share by 10 to 60% of itself, and typically moves a centre by 0.1 eV, or by 0.3 for an early metal's d and 0.7 for a metal's p."}, "notes": ["Our DFT code projects the states on free atoms' orbitals, made orthogonal by Löwdin's method, and our own script averages over energy, so counts and shares are approximate.", "A shell's centre is the mean energy of the middle 80% of its filled states, over all its element's atoms, and its marks are the means around their 10% and 90% points. Its count includes its share of the bonds, so a formally empty shell has one too.", "What a shell has below the lowest energy that is counted, as in the 2s bands of N, O and F, is left out, so its count can be short.", "Energies are from the Fermi level, and states are counted down to −12 eV. A shell may have gaps between its marks, so its centre is a mean and needn't be a level. Weight in a distant band can pull a mark far out, and the centre too.", "Densities of states are of both spins, and are converged to about 5%, except beside narrow peaks and in dips. Those at the Fermi level are averaged over about 0.1 eV, so beside a steep edge they take in its tail.", "The rest of the states lies in shells that aren't named, such as most elements' outer s, or in no orbital, as between the atoms. Most metals' empty p shells aren't projected on, so their neighbours' counts and shares take in part of that weight.", "The d shell of Y is wide enough to take in part of the neighbours' states, so its weight in the filled states and at the Fermi level can be too high.", "These states are calculated without spin–orbit coupling, which would split Pt 5d.", "The remaining notes are on the crystal's structure and ground state.", "Without a U, r²SCAN can turn an insulating oxide or halide with moments into a metal.", "r²SCAN can give a metal moments that are too large, or that the real one lacks, and can choose the wrong order."], "caution": "The crystal's structure or ground state is in some doubt; see the notes after the results.", "values": {"filled_shells": {"Y 4d": {"electrons_per_atom": 1.0, "centre_eV": -3.99, "lower_mark_eV": -6.6, "upper_mark_eV": -1.1}, "Pt 5d": {"electrons_per_atom": 7.4, "centre_eV": -4.34, "lower_mark_eV": -6.8, "upper_mark_eV": -0.7}, "Cr 3d": {"electrons_per_atom": 3.9, "centre_eV": -3.64, "lower_mark_eV": -6.5, "upper_mark_eV": -0.5}, "O 2p": {"electrons_per_atom": 4.8, "centre_eV": -3.67, "lower_mark_eV": -6.5, "upper_mark_eV": -1.2}}, "states_at_the_fermi_level_per_eV_per_atom": 0.4, "mean_states_per_eV_per_atom_in_ranges_from_the_fermi_level": {"−1.5 to 0 eV": 0.52, "−0.3 to 0 eV": 0.33, "0 to 0.3 eV": 0.54, "0 to 1.5 eV": 0.15}, "shares_at_the_fermi_level_percent": {"O 2p": 44, "Cr 3d": 36, "Pt 5d": 13, "Y 4d": 2, "the rest": 4}, "states_at_the_fermi_level_per_eV_per_atom_of_its_element": {"Y 4d": 0.085, "Pt 5d": 0.46, "Cr 3d": 1.3, "O 2p": 0.26}}, "structure": {"cell": {"a": 5.076, "c": 9.611}, "sites": [["Y", "2b", 0, 0, 0], ["Pt", "2c", "1/3", "2/3", 0.25], ["Cr", "2d", "2/3", "1/3", 0.25], ["O", "12i", 0.015, 0.3718, 0.6405]], "relaxed_in": "r²SCAN", "starting_structure": "a calculated one from the Open Quantum Materials Database"}, "ground_state": {"method": "r²SCAN", "program": "our DFT code", "energy_above_hull_meV_per_atom": 146, "magnetic_order": "ferromagnetic"}, "notes_on_the_results": {"notes": ["Within 1.5 eV of the Fermi level the density of states, per eV and atom and averaged over about 0.1 eV, is highest (0.88) at −0.65 eV. It stays above half of that from −0.93 to −0.38 eV. Within 1.5 eV of the Fermi level it is lowest (0.000) at +1.20 eV.", "The remaining notes are on the crystal's structure and ground state.", "A distortion to a lower symmetry strains the crystal by up to 0.5% and shifts atoms by up to 0.02 Å, which is averaged out in the structure that is given."]}, "run_times": {"this_property": ["Our DFT code, r²SCAN single point with density of states (18 atoms, 256 k-points, 1,575-point k-mesh for the density of states, spin-polarised): 2.2 min on 16 vCPUs (AMD EPYC)."]}}